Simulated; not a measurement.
{"formula": "MgFeIr4Ga2", "space_group": "P4/mmm", "property": "surface energy and work function", "of": {"face": "(0 0 1)", "termination": "half a plane of MgGa, with 2 Ir at 1.55 Å beneath it as cut"}, "method": {"name": "r²SCAN on a slab", "program": "dft", "known_error": "In our r²SCAN tests on four faces of Fe and Ni, work functions were 0.25 to 1.0 eV too low, and Fe's mean surface energy matched measurement; other magnets' are untested."}, "notes": ["The slab was started in the crystal's magnetic order, and no other was tried at the face.", "The surface stress is rough: in our test on one face of a metal, it went from 0.8 to 1.9 N/m with the mesh and the thickness.", "The moments are sizes, for each element's outermost atoms, however deep those lie. Each is within a sphere whose radius is about 0.4 of its atom's shortest bond, so a change in that bond at the face changes the value by that alone.", "The cut leaves half of one plane on each side, and a face that ends in a whole plane can have very different values.", "The slab is bare and stoichiometric. A learned potential (PET-OMat) chose its cut and starting positions, from which r²SCAN relaxed it. A reconstruction may have been missed, and no other thickness was tried.", "The values leave out spin–orbit coupling.", "The remaining notes are on the crystal's structure and ground state.", "r²SCAN can give a metal moments that are too large, or that the real one lacks, and can choose the wrong order."], "structure": {"cell": {"a": 4.276, "c": 6.046}, "sites": [["Mg", "1a", 0, 0, 0], ["Fe", "1d", 0.5, 0.5, 0.5], ["Ir", "4i", 0, 0.5, 0.257], ["Ga", "1b", 0, 0, 0.5], ["Ga", "1c", 0.5, 0.5, 0]], "relaxed_in": "r²SCAN", "starting_structure": "a calculated one from the Open Quantum Materials Database", "slab": {"atoms": 32, "thickness_A": 12.1, "surface_cell": {"a": 6.05, "b": 6.05, "gamma": 90.0}}}, "values": {"surface_energy_J_per_m2": 2.3, "work_function_eV": 3.77, "tensile_surface_stress_averaged_over_directions_N_per_m": 3.3, "outer_atoms_move_out_from_slab_middle_A": {"Mg": -0.03, "Ga": -0.31}, "moment_within_spheres_of_topmost_atoms_μB": {"Fe": 3.35}, "their_moment_within_spheres_in_the_crystal_μB": {"Fe": 3.39}}, "ground_state": {"method": "r²SCAN", "program": "dft", "energy_above_hull_meV_per_atom": 0, "magnetic_order": "ferromagnetic"}, "notes_on_the_results": {"notes": ["The cut breaks 21.9 Ir–Ga (2.64 Å), 21.9 Mg–Ir (2.64 Å), 16.4 Mg–Ga (3.02 Å), 10.9 Ir–Ir (3.11 Å) and 5.5 Fe–Ga (3.02 Å) bonds per nm², for the two new faces together.", "Another cut of this face gives 2.42 J/m², as the mean of its two sides."]}, "run_times": {"this_property": ["The learned potential PET-OMat, first guess at the structure, which DFT may not use (8 atoms): 6 s on 4 vCPUs (AMD EPYC).", "The learned potential PET-OMat, screening and relaxations of candidate slabs, 4 runs (at most 96 atoms): from 19 s (1 face) to 1.9 min (13 faces) on 16 vCPUs, summing to 3.2 min.", "r²SCAN relaxation in a fixed cell, 6 runs (spin-polarised, cell with vacuum): from 69 s (24 atoms, 54 k-points, 4 steps) to 5.0 min (48 atoms, 25 k-points, 5 steps) on 16 vCPUs (Intel Xeon), summing to 13 min.", "r²SCAN single point, 11 runs (spin-polarised): from 16 s (8 atoms, 1,872 k-points) to 6.2 min (48 atoms, 56 k-points, cell with vacuum) on 16 vCPUs (Intel Xeon), summing to 22 min.", "Together these used 10 vCPU-hours.", "These runs were for 6 cuts of its faces together."]}}